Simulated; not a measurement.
{"formula": "NaIn(TeO3)2", "space_group": "Pbca", "property": "relaxed structure and ground state", "method": {"name": "PBEsol", "program": "VASP 6.6.1", "in_general": "The crystal is relaxed with density functional theory in VASP, a plane-wave PAW code, using PBEsol, a GGA functional, with spin. DFT starts from a learned potential's guess (PET-MAD or PET-OMat) where that lies near the starting structure, and from the starting structure too where the guess goes far. A few collinear magnetic orders are tried wherever a moment survives, and the relaxation keeps the starting symmetry unless such an order lowers it. All this is at 0 K, for perfectly ordered crystals, without zero-point energy, spin–orbit coupling, a Hubbard U or long-range dispersion forces. VASP gives the energies, forces and stresses, and our own optimiser moves the atoms and the cell, with the stress corrected for the finite cutoff."}, "values": {"volume_Å3_per_atom": 14.83, "density_g_per_cm3": 5.48, "formation_energy_eV_per_atom": -1.377, "band_gap_eV": 2.93, "least_direct_gap_eV": 2.93, "magnetic_order": "none"}, "structure": {"cell": {"a": 8.108, "b": 13.614, "c": 10.745}, "sites": [["Na", "8c", 0.1126, 0.1389, 0.266], ["In", "8c", 0.2091, 0.0146, 0.0023], ["Te", "8c", 0.0367, 0.085, 0.7216], ["Te", "8c", 0.1465, 0.7457, 0.0158], ["O", "8c", 0.0016, 0.5133, 0.6266], ["O", "8c", 0.0897, 0.7312, 0.682], ["O", "8c", 0.1023, 0.5326, 0.1357], ["O", "8c", 0.158, 0.1696, 0.0475], ["O", "8c", 0.1881, 0.5618, 0.829], ["O", "8c", 0.2338, 0.1383, 0.475]], "relaxed_in": "PBEsol", "starting_structure": "a measured one from the Crystallography Open Database", "before_relaxation": {"space_group": "Pbca", "cell": {"a": 8.265, "b": 13.568, "c": 10.673}, "sites": [["Na", "8c", 0.1225, 0.145, 0.2648], ["In", "8c", 0.2052, 0.013, 0.0023], ["Te", "8c", 0.0307, 0.0799, 0.7187], ["Te", "8c", 0.1513, 0.7446, 0.0192], ["O", "8c", 0.0008, 0.5136, 0.6263], ["O", "8c", 0.1062, 0.7336, 0.6857], ["O", "8c", 0.1076, 0.533, 0.1338], ["O", "8c", 0.1596, 0.1678, 0.0417], ["O", "8c", 0.1824, 0.5548, 0.8313], ["O", "8c", 0.2391, 0.139, 0.4761]]}}, "measured": ["Measured at 298 K: a = 8.265 Å, b = 13.568 Å and c = 10.673 Å (Bae et al., Inorganic Chemistry, 2014; COD 4341254). The relaxed volume is 0.9% smaller. In the measured cell, the relaxed fractional coordinates put every atom within 0.15 Å of its measured place."], "notes_on_the_results": {"notes": ["Relaxed NaIn(TeO₃)₂: space group Pbca, 80 atoms in the primitive cell, 14.83 Å³ per atom, 5.48 g/cm³", "Neighbours: Na has 8 O at 2.41 to 3.13 Å. In has 6 O at 2.11 to 2.21 Å [InO₆ octahedron, angles 76 to 106°]. Te1 has 5 O (3 at 1.92 to 1.93 and 2 at 2.47 to 2.53 Å) [TeO₃ trigonal pyramid]. Te2 has 3 O (1 at 1.87, 1 at 1.91 and 1 at 1.92 Å) [TeO₃ trigonal pyramid]. O1 has 1 Te at 1.93 Å, 2 In at 2.18 and 2.20 Å and 1 Na at 2.71 Å. O2 has 2 Te at 1.87 and 2.47 Å and 2 Na at 2.48 and 3.13 Å. O3 has 1 Te at 1.92 Å, 1 In at 2.11 Å (Te–O–In 115°) and 2 Na at 2.50 and 3.07 Å. O4 and O6 have 1 Te at 1.91 to 1.92 Å, 1 In at 2.15 to 2.21 Å and 1 Na at 2.41 to 2.45 Å. O5 has 1 Te at 1.93 Å, 1 In at 2.14 Å (Te–O–In 132°) and 1 Na at 2.88 Å. The shortest Na–Te distance is 3.28 Å, Na–In 3.39 Å and In–In 3.41 Å.", "Formation energy: −1.377 eV per atom, from bcc Na (space group Im-3m), tetragonal In (space group I4/mmm), trigonal Te (space group P3_121) and O₂ molecules.", "Magnetism: no moments survive from a start with parallel spins.", "Band gap (PBEsol): 2.93 eV, direct, at Γ."]}, "run_times": {"this_calculation": ["The learned potential PET-MAD, first guess at the structure, which DFT may not use (80 atoms): 17 s on 4 vCPUs (AMD EPYC).", "VASP, PBEsol single point, 2 runs (80 atoms): 16 min (8 k-points, spin-polarised, light settings) and 20 min (24 k-points) on 32 vCPUs.", "The learned potential PET-OMat, finite-difference Hessian to precondition DFT's relaxation (80 atoms): 15 s on 4 vCPUs (Intel Xeon).", "VASP, PBEsol relaxation (80 atoms, 8 k-points, 4 steps): 41 min on 32 vCPUs (AMD EPYC).", "VASP, PBEsol single point with band energies (80 atoms, 12 k-points, bands at 57 k-points): 98 min on 32 vCPUs (Intel Xeon).", "Together these used 94 vCPU-hours."]}}